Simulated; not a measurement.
{"formula": "K2Cd(O2)(SeO4)2", "space_group": "P-1", "property": "magnetic ground state among collinear orders", "method": {"name": "r²SCAN", "program": "dft", "known_error": "On insulators without a U in our tests, it told rightly whether a magnet has a net moment or is an antiferromagnet in 124 of 135, missed measured ordered moments by 0.4 μB on average, and gave an order to 9 of 22 that really have none. Its competing phases and elements may have used any of our builds. Put on one zero, their energies agreed within 0.13 meV per atom in nine of ten, but about one magnetic run in fifty ended in another state."}, "notes": ["The moments are spins alone, and a site's is that within a sphere whose radius is about 0.4 of its atom's shortest bond.", "A label such as O1 counts that element's sites, in the structure's order.", "Where the moments lie on non-metals, the gap in r²SCAN can be far narrower than a hybrid functional's."], "caution": "Some of these results are doubtful; see the notes after them.", "structure": {"cell": {"a": 5.25, "b": 6.93, "c": 7.323, "alpha": 75.01, "beta": 81.75, "gamma": 70.33}, "sites": [["K", "2i", 0.3382, 0.3268, 0.3258], ["Cd", "1a", 0, 0, 0], ["Se", "2i", 0.343, 0.2806, 0.8172], ["O", "2i", 0.0922, 0.9876, 0.4404], ["O", "2i", 0.1554, 0.262, 0.02], ["O", "2i", 0.2257, 0.5025, 0.6644], ["O", "2i", 0.336, 0.0812, 0.7345], ["O", "2i", 0.3489, 0.7336, 0.1396]], "relaxed_in": "r²SCAN", "starting_structure": "a calculated one from the Alexandria database"}, "values": {"magnetic_order": "ferromagnetic", "kind_of_order_is_decided_in_this_method": false, "net_moment_μB_per_formula_unit": 2.0, "magnetisation_T": 0.096, "site_moments_μB": {"O1": 0.56}}, "ground_state": {"method": "r²SCAN", "program": "dft", "energy_above_hull_meV_per_atom": 17}, "notes_on_the_results": {"notes": ["The lowest orders that were compared lie within 1 meV per magnetic atom of each other, so in this method the crystal would order only below about 10 K, if at all, unless other pairs of spins couple more strongly.", "The magnetic order is undecided, since the lowest states are too close to rank with confidence. One of them has opposed spins and no net moment, and the values are for another.", "This is the lowest state found from nine collinear starts. With the full k-points, and relaxed only where that promised a gain, the best other state, in which the share of O1–O1 pairs that are opposed is all at 4.56 Å, all at 6.58 Å and all at 6.61 Å, lies within 0.1 meV per magnetic atom of it. The gap depends on the order: in r²SCAN and on the same k-points, another state, with opposed spins and no net moment, has a gap that is 0.06 eV wider. The atoms that count as magnetic here are 1/5 of the O."]}}